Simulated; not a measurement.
{"title": "HBr splitting its H–Br bond, from starts over Ga and As, on bare In₀.₅Ga₀.₅As(110)", "sort": "an etchant's dissociation", "process": "chemical etching, by neutral molecules or atoms in a vacuum, with no ions, light or solvent", "equation": "the surface + HBr(g) → Br (on 1 Ga) + H (on 1 As)", "notation": "A star marks an atom that is bound to the rest of the solid, a dot a dangling bond, and (g) one molecule or atom in the gas.", "surface": "bare In₀.₅Ga₀.₅As(110).", "molecules": ["HBr, hydrogen bromide"], "series": [{"series": "A molecule parts over two of the surface's atoms (the proton's relay: none; the surface: bare In₀.₅Ga₀.₅As(110); the atoms to which its halves are drawn: Ga and As)", "what_changes": "the etchant", "here": "HBr"}, {"series": "A molecule parts over two of the surface's atoms (the etchant: HBr; the proton's relay: none; the atoms to which its halves are drawn: a cation and As)", "what_changes": "the surface and its site", "here": "bare In₀.₅Ga₀.₅As(110); Ga and As"}, {"series": "A molecule parts over two of the surface's atoms (the etchant: HBr; the proton's relay: none; the surface: bare In₀.₅Ga₀.₅As(110); the atoms to which its halves are drawn: Ga and As; the earlier steps' gas: HBr)", "what_changes": "the number of earlier steps on that atom", "here": "0"}], "method": {"slab": "The slab was cut from the bulk crystal, with 5 atomic layers and a bare, relaxed back. The lowest 2 are held. For this record DFT relaxed all but the 24 held atoms of the slab's 60 (Ga₁₅In₁₅As₃₀), in a periodic cell of 10.16 by 14.35 Å at 90° (1.46 nm²) that is 25 Å high.", "dft": "Plane-wave PAW DFT, with a cutoff of 510 eV (around which the plane waves fade out), a 2×2 mesh of k-points shifted from Γ by 0.5 and 0.5 of a step, Gaussian smearing of 0.01 eV and a dipole correction. Each gas is one molecule in a box, at the same cutoff. Structures were converged on r²SCAN+rVV10's own forces, to 0.03 eV/Å unless a doubt says otherwise, by our optimiser, in which a learned potential only chooses the next point. Each energy is then a single point with a search for lower electronic states, magnetic ones included. The values in HSE06-D3(BJ), rev-vdW-DF2, RPBE and ωB97M-V are such single points on r²SCAN+rVV10's structures, and not those methods' own minima or saddles. RPBE has no dispersion term, so can put a state that dispersion binds, as it does a large adsorbed molecule, far too high.", "search": "Paths were searched with the potential PET-MAD (PET-MAD-S 1.6, learned from r²SCAN without spin), with D3(BJ) added. From 3 choices of reacting atoms it relaxed 99 poses with the bonds half made, tried to climb from 6 of them to saddles, and drove the bonds from 10 other starts, and found 14 paths, repeats included. The choices were of these sorts: over two bonded atoms; over two atoms that aren't bonded. One of the lowest paths was then tried in DFT. A lower path, or another reaction altogether, may exist. Any barrier between the gas and the path's start wasn't searched for in DFT. Beside those counts, a second search from 26 new starts, with another learned potential, offered DFT two further paths.", "zero_point_terms": "They are harmonic, from the vibrations of 10 atoms at and around the reacting bonds, with all the others held."}, "known_errors": ["This sort of step hasn't been checked against measurements. Where 17 saddles from the same search were set against experiments, mostly for small molecules on silicon and metals, r²SCAN+rVV10's energy from the gas was off by 0.38 eV on average (70% of their mean size), and too low in 16.", "In a random 44 steps with a whole barrier, a harder search from another seed moved that by a mean 0.04 eV (3%), and lowered no highest saddle by over 0.05 eV, but in two it found only a barrier 0.3 or 0.5 eV (5 or 48%) higher. Of eight with a partial or stray path, it lowered one by 1.05 eV (75% of those barriers' mean). Of 11 with no barrier, it gave a saddle in one. ", "Energies are electronic ones, extrapolated to no smearing, with no zero-point, thermal or entropy terms and no spin–orbit coupling. They hold for this slab and coverage, and the slab's size wasn't varied for this case."], "doubts": ["The alloy is modelled as ordered, with alternate cube planes of In and Ga, so that the two alternate along the face's chains."], "reacting_bonds": {"mechanism_searched": "The molecule's Br is drawn towards Ga, but may end elsewhere. Its H is drawn towards As, but may end elsewhere.", "site_and_mechanism": "over two atoms that aren't bonded", "bonds_to_break": ["Br61–H62"], "pairs_that_the_search_drew_together": ["Ga55–Br61", "As51–H62"]}, "outcome": "No barrier was found along this path. DFT followed it downhill to the reacted state. It starts 0.22 eV below the reactants apart, with the gas's nearest atom 3.2 Å from one of the surface's. The gas can also stay whole, as the adsorbed complex, and the barrier from that is unknown.", "values": [{"quantity": "barrier from the path's start to its end", "definition": "No saddle was found, in r²SCAN+rVV10. The other methods didn't test that.", "eV": {"r²SCAN+rVV10": 0.0}}, {"quantity": "adsorption energy", "definition": "The energy of the adsorbed complex less that of the reactants apart. It's negative where the gas binds, before it reacts. Only places near the reacting sites were searched.", "eV": {"r²SCAN+rVV10": -0.39, "HSE06-D3(BJ)": -0.47, "rev-vdW-DF2": -0.31, "RPBE": 0.08, "ωB97M-V": -0.41}, "agreement": "The slab's 4 methods with dispersion agree on the sign, and span 0.16 eV, or 41% of r²SCAN+rVV10's value. RPBE, without dispersion, has the opposite sign to r²SCAN+rVV10.", "zero_point_term_to_add_eV": {"r²SCAN+rVV10": 0.04}}, {"quantity": "reaction energy", "definition": "The energy of the path's end less that of the reactants apart. It's negative where the step releases energy. The product is the minimum in which this path ends, and may not be the lowest.", "eV": {"r²SCAN+rVV10": -1.28, "HSE06-D3(BJ)": -1.36, "rev-vdW-DF2": -1.12, "RPBE": -0.68, "ωB97M-V": -1.25}, "agreement": "The slab's 4 methods with dispersion agree on the sign, and span 0.24 eV, or 19% of r²SCAN+rVV10's value. RPBE, without dispersion, has the same sign as r²SCAN+rVV10.", "zero_point_term_to_add_eV": {"r²SCAN+rVV10": 0.06}}, {"quantity": "reaction energy to the lowest product found", "definition": "The energy of the same bond's splitting, to the lowest product of a separate search over sites and conformers, which a learned potential proposed and DFT relaxed. No path to that product was calculated. This case's series take this value. Its route or site: over two bonded atoms. In it As49 is bonded to H62, Ga44, Ga55 and In52; Ga55 is bonded to Br61, As58, As46 and As49; Br61 is bonded to Ga55; H62 is bonded to As49.", "eV": {"r²SCAN+rVV10": -1.47, "HSE06-D3(BJ)": -1.57, "rev-vdW-DF2": -1.27, "RPBE": -0.86, "ωB97M-V": -1.49}, "agreement": "The slab's 4 methods with dispersion agree on the sign, and span 0.30 eV, or 20% of r²SCAN+rVV10's value. RPBE, without dispersion, has the same sign as r²SCAN+rVV10."}], "states": {"about": "All of these are r²SCAN+rVV10's, unless a key names another method. An atom's number is its place in the cell, and a bonded neighbour is any atom within about 1.3 times the sum of the covalent radii, which at a saddle can be a mere contact. Energies count from the surface before the step, with any arriving gas far away. Stiff vibrations are the harmonic ones above 1300 cm⁻¹, of the atoms around the reacting bonds alone. A slab's gap and edges are those of the whole thin slab at its k-points, surface states and underside included, so they aren't the material's own. Those points omit Γ, so they can overstate even the slab's gap, and serve only to compare states. Where a molecule has no bound empty level, its LUMO is a state of its box. The dipole is the whole cell's, and is positive where its positive end is on top.", "in_order": [{"state": "the surface before the step", "is": "a minimum", "bonded_neighbours_Å": {"As51": "Ga57 2.43, Ga43 2.47, In54 2.60", "Ga55": "As58 2.42, As46 2.43, As49 2.43"}, "bader_charges_e": {"As51": -0.65, "Ga55": 0.67}, "gap_eV": {"r²SCAN+rVV10": 1.65, "HSE06-D3(BJ)": 1.98}, "band_edges_from_the_vacuum_eV": {"r²SCAN+rVV10": {"highest_filled": -5.39, "lowest_empty": -3.74}, "HSE06-D3(BJ)": {"highest_filled": -5.54, "lowest_empty": -3.56}}, "dipole_e_Å": 0.0}, {"state": "the arriving gas", "is": "a molecule of HBr", "lengths_Å": {"Br61–H62": 1.42}, "stiff_vibrations_per_cm": [2637], "bonded_neighbours_Å": {"Br61": "H62 1.42", "H62": "Br61 1.42"}, "bader_charges_e": {"Br61": -0.13, "H62": 0.13}, "homo_lumo_gap_eV": {"r²SCAN+rVV10": 6.8, "HSE06-D3(BJ)": 7.31}}, {"state": "the adsorbed complex", "is": "a minimum off the path, the lowest that was found with the gas whole, which may lie at another site", "energy_eV": -0.39, "lengths_Å": {"Br61–H62": 1.43, "Br61–Ga55": 2.95, "Br61–As51": 3.7}, "stiff_vibrations_per_cm": [2537], "bonded_neighbours_Å": {"As51": "Ga57 2.43, Ga43 2.48, In54 2.61", "Ga55": "As46 2.44, As58 2.44, As49 2.44, Br61 2.95", "Br61": "H62 1.43, Ga55 2.95", "H62": "Br61 1.43"}, "bader_charges_e": {"As51": -0.67, "Ga55": 0.71, "Br61": -0.12, "H62": 0.14, "sum over the atoms from the gas": 0.02}, "gap_eV": {"r²SCAN+rVV10": 1.66, "HSE06-D3(BJ)": 1.99}, "dipole_e_Å": 0.21}, {"state": "the path's start", "is": "no minimum, but the point from which DFT's free relaxation began, as the potential's search placed it", "energy_eV": -0.22, "lengths_Å": {"Br61–H62": 1.42, "Ga55–Br61": 4.2, "As51–H62": 3.24}}, {"state": "the path's end", "is": "a minimum", "energy_eV": -1.28, "lengths_Å": {"Br61–H62": 2.78, "Ga55–Br61": 2.38, "As51–H62": 1.51}, "stiff_vibrations_per_cm": [2179], "bonded_neighbours_Å": {"As51": "H62 1.51, Ga57 2.47, Ga43 2.51, In54 2.65", "Ga55": "Br61 2.38, As49 2.47, As58 2.48, As46 2.50", "Br61": "Ga55 2.38", "H62": "As51 1.51"}, "bader_charges_e": {"As51": -0.35, "Ga55": 0.87, "Br61": -0.59, "H62": -0.15, "sum over the atoms from the gas": -0.75}, "gap_eV": {"r²SCAN+rVV10": 1.63, "HSE06-D3(BJ)": 2.0}, "dipole_e_Å": -0.22}]}, "structures": {"about": "Positions in Å of the reacting groups and the atoms that hold them, with the vacuum along +z. The minima and saddles are r²SCAN+rVV10's. The slab is periodic in its plane, so two bonded atoms may be printed a cell apart.", "the path's start": "Ga43 6.80 13.03 12.61; As46 6.01 15.37 12.65; As49 9.42 16.95 14.80; As51 6.03 12.15 14.79; In54 7.04 9.81 14.25; Ga55 7.07 16.94 14.18; Ga57 3.69 12.16 14.15; As58 6.08 19.00 14.98; Br61 6.91 15.04 17.93; H62 6.25 13.84 17.54", "the path's end": "Ga43 6.83 13.14 12.45; As46 6.05 15.44 12.67; As49 9.45 17.01 14.80; As51 5.88 11.87 14.40; In54 7.15 9.55 14.25; Ga55 7.00 16.74 14.58; Ga57 3.45 12.18 14.12; As58 6.10 19.00 15.02; Br61 6.41 15.37 16.45; H62 6.30 12.74 15.56"}, "run_times": ["search for the step's paths with the learned potential PET-MAD and D3(BJ) (62 atoms): 532 s on 16 vCPUs (AMD EPYC).", "starts for a second search with the learned potential PET-MAD and D3(BJ) (62 atoms): 72 s on 8 vCPUs (Intel Xeon).", "searches for saddles and their ends with a learned potential, and not DFT (62 atoms): 15 s on one shared H100.", "single points on a second search's paths with the learned potential PET-MAD and D3(BJ) (62 atoms): 28 s on 4 vCPUs (AMD EPYC).", "r²SCAN+rVV10 relaxation, with the learned potential PET-MAD choosing the steps, 6 runs (60 to 62 atoms): 43 to 104 s each on 16 vCPUs (AMD EPYC, Intel Xeon).", "r²SCAN+rVV10 single point, with a search for lower electronic states, 8 runs (60 to 62 atoms): 82 to 220 s each on 16 vCPUs (AMD EPYC, Intel Xeon).", "r²SCAN+rVV10 relaxation of a molecule in the DFT code, with the learned potential PET-MAD choosing the steps (2 atoms): 11 s on 8 vCPUs (AMD EPYC).", "r²SCAN+rVV10 single point of a molecule in the DFT code, with a search for lower electronic states (2 atoms): 13 s on 8 vCPUs (AMD EPYC).", "r²SCAN+rVV10 search for saddles and their ends in the DFT code, with the learned potential PET-MAD choosing the steps (62 atoms): 206 s on 16 vCPUs (AMD EPYC).", "search for the lowest product with the learned potential PET-MAD and D3(BJ) (62 atoms): 91 s on 16 vCPUs (Intel Xeon).", "rev-vdW-DF2 single point, with a search for lower electronic states, 2 runs (60 to 62 atoms): 59 to 69 s each on 16 vCPUs (AMD EPYC).", "RPBE single point, with a search for lower electronic states, 2 runs (60 to 62 atoms): 57 to 59 s each on 16 vCPUs (AMD EPYC).", "HSE06-D3(BJ) single point, with a search for lower electronic states (62 atoms): 1,539 s on 16 vCPUs (Intel Xeon).", "ωB97M-V single point, with a search for lower electronic states (62 atoms): 4,635 s on 16 vCPUs (Intel Xeon).", "rev-vdW-DF2 single point of a molecule in the DFT code, with a search for lower electronic states (2 atoms): 11 s on 8 vCPUs (AMD EPYC).", "RPBE single point of a molecule in the DFT code, with a search for lower electronic states (2 atoms): 6 s on 8 vCPUs (AMD EPYC).", "HSE06-D3(BJ) single point of a molecule in the DFT code, with a search for lower electronic states (2 atoms): 15 s on 8 vCPUs (AMD EPYC).", "ωB97M-V single point of a molecule in the DFT code, with a search for lower electronic states (2 atoms): 37 s on 8 vCPUs (AMD EPYC).", "HSE06-D3(BJ) single point, with a search for lower electronic states (60 atoms): 27 s on one H100.", "ωB97M-V single point, with a search for lower electronic states (60 atoms): 61 s on one H100.", "rev-vdW-DF2 single points on 2 structures in the DFT code, with a search for lower electronic states (62 atoms): 127 s on 16 vCPUs (AMD EPYC).", "RPBE single points on 2 structures in the DFT code, with a search for lower electronic states (62 atoms): 107 s on 16 vCPUs (AMD EPYC).", "HSE06-D3(BJ) single points on 2 structures in the DFT code, with a search for lower electronic states (62 atoms): 51 s on one H100.", "ωB97M-V single points on 2 structures in the DFT code, with a search for lower electronic states (62 atoms): 126 s on one H100.", "r²SCAN+rVV10 force constants by finite differences in the DFT code, 3 runs (60 to 62 atoms): 641 to 832 s each on 16 vCPUs (AMD EPYC).", "r²SCAN+rVV10 force constants by finite differences in the DFT code (2 atoms): 19 s on 8 vCPUs (AMD EPYC)."]}